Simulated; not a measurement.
{"formula": "Ag12Zn2Ga5", "space_group": "C2/m", "property": "Bader charges", "method": {"name": "r²SCAN, with Bader's analysis of the density", "program": "our DFT code", "known_error": "In our tests on over 100 crystals, our DFT code's and VASP's mean charges of an element differed by 0.01 e in the median, and by about 0.3 e at most, in perchlorates, where our DFT code's match a calculation with all the electrons."}, "notes": ["Sites are numbered by element in the order of the structure's list, and are given only where an element's atoms differ by 0.05 e or more.", "A Bader charge is not an oxidation state: in a salt it's usually smaller, and in an alloy it also counts how the atoms share the space.", "Our own script averages the atoms' charges, and gives any maximum of the density on a bond between two like atoms of a non-metal or metalloid to those atoms.", "Electrons between the atoms, as in an electride, count as an atom's unless the density has a maximum there."], "structure": {"cell": {"a": 14.187, "b": 9.095, "c": 5.169, "beta": 103.92}, "sites": [["Ag", "4i", 0.1111, 0, 0.9926], ["Ag", "4i", 0.4473, 0, 0.7144], ["Ag", "8j", 0.0993, 0.2515, 0.6332], ["Ag", "8j", 0.1963, 0.2682, 0.2111], ["Zn", "4g", 0, 0.2456, 0], ["Ga", "2c", 0, 0, 0.5], ["Ga", "4i", 0.211, 0, 0.5151], ["Ga", "4i", 0.3277, 0, 0.1263]], "relaxed_in": "r²SCAN", "starting_structure": "a calculated one from the Alexandria database"}, "values": {"mean_charges_e": {"Ag": -0.16, "Zn": 0.34, "Ga": 0.24}, "charges_of_unlike_sites_e": {"Ag1": -0.2, "Ag2": -0.09, "Ag3": -0.16, "Ag4": -0.16, "Ga1": 0.27, "Ga2": 0.21, "Ga3": 0.25}, "mean_basin_volumes_Å3": {"Ag": 18.0, "Zn": 13.6, "Ga": 16.2}}, "ground_state": {"method": "r²SCAN", "program": "our DFT code", "energy_above_hull_meV_per_atom": 71, "magnetic_order": "none"}, "run_times": {"this_property": ["Our DFT code, r²SCAN single point with Bader charges (19 atoms, 288 k-points): 83 s on 16 vCPUs (Intel Xeon)."]}}